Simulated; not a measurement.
{"formula": "SnGe2O6", "space_group": "C2/c", "property": "spin–orbit splittings at the band edges", "method": {"name": "r²SCAN with spin–orbit coupling", "program": "dft", "known_error": "In our tests on 11 semiconductors with no atom heavier than tellurium, r²SCAN's split-off energies were typically 5% under the measured ones (in Carrier and Wei, arXiv:cond-mat/0403409), while its gaps are usually too narrow, and its spin splittings have had only one test against measurement (Sakano et al., arXiv:1205.3005)."}, "notes": ["The bands, and so the gap, were made self-consistent with spin–orbit coupling, with no atom moved.", "The crystal has an inversion, which with time reversal keeps every level twofold, so no band's spins are split.", "Coordinates of k are in the reciprocal axes of the conventional cell.", "The remaining notes are on the crystal's structure and ground state.", "The gap in r²SCAN is typically 20 to 30% too narrow, by our tests."], "values": {"r²SCAN_gap_without_the_coupling_eV": 3.06, "r²SCAN_gap_with_the_coupling_eV": 3.06, "valence_top_at": "zone-boundary point k = (1, 0, 0)", "conduction_bottom_at": "Γ", "valence_spin_splitting_meV": 0, "valence_spin_splitting_coefficient_α_eV_Å": 0, "conduction_spin_splitting_meV": 0, "conduction_spin_splitting_coefficient_α_eV_Å": 0}, "structure": {"cell": {"a": 9.997, "b": 9.059, "c": 5.605, "beta": 109.52}, "sites": [["Sn", "4e", 0, 0.1014, 0.25], ["Ge", "8f", 0.1981, 0.4127, 0.2431], ["O", "8f", 0.1124, 0.0701, 0.6366], ["O", "8f", 0.1307, 0.4911, 0.4616], ["O", "8f", 0.1508, 0.2291, 0.2041]], "relaxed_in": "r²SCAN", "starting_structure": "a calculated one from the Alexandria database"}, "ground_state": {"method": "r²SCAN", "program": "dft", "energy_above_hull_meV_per_atom": 78, "magnetic_order": "none"}, "notes_on_the_results": {"notes": ["Without the coupling, neither edge is a threefold level that lies clear of the other bands, so no split-off energy is given.", "The remaining notes are on the crystal's structure and ground state.", "The crystal's relaxation began in space group P2_1/c with 36 atoms in the primitive cell, and ended within 0.03 Å of the higher symmetry of space group C2/c."]}, "run_times": {"this_property": ["r²SCAN+SOC single point with band energies (18 atoms, 36 k-points, with a search for the band edges over many further k-points): 13 s on 16 vCPUs (AMD EPYC)."]}}